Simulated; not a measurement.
{"film": "amorphous InGaZnO₄", "defect": "one added H", "series": "Added H atoms in amorphous InGaZnO₄, from site to site", "method": "Plane-wave PAW DFT in our DFT code, at the one k-point (¼, ¼, ¼) and at the film's own fixed lattice. r²SCAN found the structures, with the middle of a smooth cutoff at 330 eV in the searches and then at 540 eV. HSE06, DD-PBE0 and HISS are single points at those structures, at 510 eV. DD-PBE0 has 1/ε∞ = 0.276 of exact exchange, by the film's calculated ε∞, and HISS is a double range-separated hybrid. An even number of electrons was relaxed without spin, and then tested for a lower magnetic state in r²SCAN, but in the hybrids only at saddles with a narrow gap. \"HSE06, relaxed\" is no single point, but has each structure converged again in HSE06. At each charge DFT relaxed starting structures about the site, and for a full shell that stayed there a learned potential proposed more. The lowest form at the site was taken, which needn't be the lowest in the cell. Where hops were searched, it then settled, step by step, into any lower minimum that it reaches with its electrons kept, either over less than 0.2 eV or, if that minimum is no hop away, by a way no higher than its lowest hop. Values are for the settled form unless they say otherwise. H was searched throughout one sphere, of radius 3.5 Å about an O, so its forms lie at different places. At +1 it's a hydroxyl. At −1 it was searched as H⁻ on metal, and separately as a hydroxyl beside two electrons that metals trap within 4.2 Å of the H, and a level takes the lower of those in each method unless it says otherwise. That second search mostly began by drawing two metals together as the O between them made way. It had no learned potential, hops or settling, so how fast its form arises is unknown, and charge 0 wasn't started from it. A hop moves an O or H by over 1.5 Å to another site, or changes what an H is bonded to. It keeps any trapped electrons at every minimum and saddle on its way, and in r²SCAN has a barrier back of at least 0.15 eV. Its barrier is r²SCAN's highest saddle over the start, with no zero-point energy or correction for images. Where it has several, those within 0.1 eV of that one were tested too, and some lower ones, as where its prefactor is large. Its rate adds the waiting time over any of them that lengthens the wait by a quarter or more in some method. An untested one may still be the slowest. A rate is along that one way, and counts no time in any minimum but the start. A hop's end may fall further. A single hop may be undone, so these aren't the activation energies of diffusion. Climbing-image nudged elastic bands (NEBs) ran towards the likeliest neighbouring minima. A saddle was sought at each hump, and any that converged was relaxed down both sides, until saddles, or NEBs with no hump, joined the two ends, or a few rounds had run. The lowest hops found are given, with each sort of end in turn. Rates are from harmonic transition-state theory with quantum modes and no thermal expansion, times Skodje and Truhlar's tunnelling factor for a parabolic barrier. A prefactor is one saddle's rate divided by exp(−barrier/kT), so it includes the zero-point energy, which the barrier leaves out. Every method's rate has r²SCAN's prefactor, in which any other mode within 15 cm⁻¹ of zero counts as 15. The modes are the whole cell's, at the lower cutoff. Structures and charges are r²SCAN's. In, Ga and Zn count as bonded to O within 2.65, 2.35 and 2.5 Å, and to H within 2.45, 2.2 and 2.25. A bond to O is broken or made if it passes that by 0.15 Å on both sides. Coordinates are in Å from the O, the vacant site, the H or the middle of two H.", "film's_making": "The film is modelled by 8 cubic, periodic and stoichiometric cells of 168 atoms, with no surface and no hydrogen of their own. A learned potential cooled each from a melt, at 10 K/ps from 1,900 to 700 K, at no pressure. r²SCAN relaxed the cells to zero pressure, though a cube keeps a shear stress of about 1 GPa, and aged them: it put a vacancy (neutral, and +2) or a proton at each O, or a hydride beside each metal atom, relaxed, undid that and relaxed again, and kept any form that was over 0.04 eV lower with no O–O or metal–metal bond. A wider search can still find lower ones. A sputtered or ALD film isn't made so, and its structure may differ.", "known_errors": "At 34 sites r²SCAN's search was repeated with twice the effort and another seed. Of their 50 lowest barriers, 37 stayed within 0.05 eV. The rest moved by a median of 24%, and three several-fold, mostly as the defect began in another form. At the full cutoff and with opposite finite differences, 12 hops' r²SCAN prefactors moved by 0.08 of a decade (root mean square; 20%), but the harmonic approximation itself wasn't tested. Converged again in cells eight times as large, in r²SCAN at the lower cutoff, 61 barriers moved by 0.10 eV (root mean square; 12% of their mean), and most where the defect rearranges the film widely. Nine more had saddles whose filled level lay over r²SCAN's conduction edge or within 0.3 eV of it, and at least four of those ionised. Even with their electrons kept at the defect, the nine fell by 25% on average (17% in HSE06 at those structures), and two by over 75%. At the same structures, 31 r²SCAN barriers differed in VASP by 0.05 eV (root mean square; 6%). Against the RPA at the same structures, 36 barriers of defects with H were on average 12% lower in r²SCAN, and 7 to 8% in HSE06 and DD-PBE0, while HISS's scattered by 12%. For 24 of bare vacancies, the root mean square difference was 5% in HSE06 and DD-PBE0, 10% in r²SCAN and 14% in HISS. ", "lab_check": "We found no measurement of single hops in a film, or of H⁻'s, so only H⁺'s long-range diffusion was tested. For H⁺ in crystalline In₂O₃, HSE06's diffusivity at 450 °C was 6 times the measured one, within our bar of 30 times, but its activation energy was 44% (0.21 eV) too high, which misses our bar of 25%. In amorphous InGaZnO₄, HSE06's diffusivity (a geometric mean of eight cells) was off from four measured ones by a factor of 12 (from the logarithms' root mean square), within the bar of 30, being about 12 times too low at 100 °C and 19 times too high at 400. Its activation energy was 54% (0.44 eV) over the slope through those four, which misses the bar of 25%, and the other methods' were 46 to 68% over. The search was widened after the first comparison, in which HSE06 had a factor of 14 and 61%. The four are from one study, by way of a later paper's figure, of films rich in H whose ratio we took to be 1:1:1, and don't lie on one line: deuterium's slope up to 200 °C is 0.89 eV, and H's from 300 °C is 1.29. In crystalline ZnO, where we set no bar as measured slopes disagree, HSE06's diffusivity at 300 °C was about 85 times two measured ones, which traps may lower. Models of films' anneals and transistors' drift that were built on like calculations have missed their tests against measurements.", "cell": {"atoms": "In24 Ga24 Zn24 O96", "side_Å": 12.75, "film's_density_g/cm³": 5.84}, "site": "cell 6, site 119, an O that was chosen at random, apart from its cell's others", "charges": [{"charge": "+1", "start": {"hydrogen_is": "a hydroxyl", "hydrogen": [{"nearest_O_Å": 1.035, "next_O_Å": 1.48, "between_those_O_Å": 2.51, "nearest_O's_metals": "Ga at 1.86 Å (5 O), In at 2.17 Å (6 O)", "Bader_charge_e": 0.64}]}, "search": "31 relaxations at neighbouring places, 29 NEBs and 38 saddles", "hops": [{"hop": "the proton moves to another O", "saddles_on_the_way": 2, "at_the_highest": "a rearrangement on the way", "H_moves_Å": [1.4], "film's_change": {"furthest_move": "Ga by 1.12 Å", "move_over_0.5_Å": "1 Ga, 4 O and 1 Zn", "bonds_broken": "1 In–O, 3 Ga–O and 2 Zn–O", "bonds_made": "1 In–O, 3 Ga–O and 2 Zn–O"}, "saddle": {"its_unstable_mode_moves_most": "H", "hydrogen": [{"nearest_O_Å": 0.978, "next_O_Å": 1.85, "between_those_O_Å": 2.55, "nearest_O's_metals": "Ga at 1.87 Å (5 O), In at 2.20 Å (6 O)", "Bader_charge_e": 0.62}], "atoms_within_3.5_Å_of_the_moving_H_xyz": "H 0.00 0.00 0.00; O 0.55 0.14 0.80; O -1.20 -1.38 -0.27; Ga 0.00 -1.30 1.85; O -0.45 1.80 -1.30; In 2.71 -0.21 0.60; Zn -0.21 0.47 -2.88; O -2.60 1.24 0.69; In -2.83 -0.31 -0.85; In -0.99 2.81 0.51; O 2.62 1.67 -0.68; Ga 1.23 2.58 -1.61; O -0.65 2.09 2.46; O 2.09 -1.68 2.02; O -1.74 -1.05 2.69; O 0.01 -3.10 1.44; Zn -2.27 0.82 2.51", "imaginary_wavenumber_cm⁻¹": 119}, "end": {"hydrogen_is": "a hydroxyl", "hydrogen": [{"nearest_O_Å": 1.003, "next_O_Å": 1.72, "between_those_O_Å": 2.7, "nearest_O's_metals": "Ga at 1.98 Å (5 O), Zn at 2.20 Å (4 O), In at 2.23 Å (6 O)", "Bader_charge_e": 0.62}]}, "end_over_the_start_eV": {"r²SCAN": 0.08, "HSE06": 0.09, "DD-PBE0": 0.08, "HISS": 0.05, "HSE06, relaxed": 0.08}, "barrier_eV": {"r²SCAN": 0.37, "HSE06": 0.37, "DD-PBE0": 0.37, "HISS": 0.36, "HSE06, relaxed": 0.37}, "barrier's_range_across_methods": {"eV": 0.01, "percent_of_their_mean": 2}, "zero-point_change_eV": 0.02, "rates": {"100 °C": {"prefactor_THz": 0.43, "log10_of_the_rate_per_second": {"r²SCAN": 6.6, "HSE06": 6.6, "DD-PBE0": 6.7, "HISS": 6.7, "HSE06, relaxed": 6.6}, "range_in_decades": 0.1, "H's_rate_over_D's": 0.8}, "250 °C": {"prefactor_THz": 0.57, "log10_of_the_rate_per_second": {"r²SCAN": 8.2, "HSE06": 8.2, "DD-PBE0": 8.2, "HISS": 8.2, "HSE06, relaxed": 8.2}, "range_in_decades": 0.1, "H's_rate_over_D's": 0.8}, "400 °C": {"prefactor_THz": 0.68, "log10_of_the_rate_per_second": {"r²SCAN": 9.1, "HSE06": 9.1, "DD-PBE0": 9.1, "HISS": 9.1, "HSE06, relaxed": 9.1}, "range_in_decades": 0.0, "H's_rate_over_D's": 0.9}}}, {"hop": "the proton moves to another O", "saddles_on_the_way": 3, "at_the_highest": "H turns on its O", "H_moves_Å": [2.02], "film's_change": {"furthest_move": "In by 1.14 Å", "move_over_0.5_Å": "2 In, 1 Ga and 10 O", "bonds_broken": "3 In–O and 2 Ga–O", "bonds_made": "3 In–O, 3 Ga–O and 2 Zn–O"}, "saddle": {"its_unstable_mode_moves_most": "H", "hydrogen": [{"nearest_O_Å": 0.964, "next_O_Å": 2.21, "between_those_O_Å": 2.82, "nearest_O's_metals": "Ga at 2.00 Å (5 O), In at 2.12 Å (6 O)", "Bader_charge_e": 0.57}], "atoms_within_3.5_Å_of_the_moving_H_xyz": "H 0.00 0.00 0.00; O -0.52 0.18 0.79; O -0.54 -1.67 -1.35; Ga 0.45 0.14 2.54; In -2.33 1.13 0.25; In -0.16 -2.66 0.41; Zn 0.40 1.96 -1.85; O 0.49 -1.72 2.25; Ga 1.26 -1.48 -2.14; O 1.01 0.35 -2.70; O 1.74 -2.34 -0.49; O -1.53 1.94 -1.76; O 1.09 1.88 2.27; O 0.23 3.22 -0.32; Ga -2.19 -1.38 -2.10; O -3.23 -0.41 -0.94", "imaginary_wavenumber_cm⁻¹": 170}, "end": {"hydrogen_is": "a hydroxyl", "hydrogen": [{"nearest_O_Å": 0.978, "next_O_Å": 1.8, "between_those_O_Å": 2.76, "nearest_O's_metals": "Ga at 2.03 Å (5 O), In at 2.14 Å (6 O)", "Bader_charge_e": 0.59}]}, "end_over_the_start_eV": {"r²SCAN": 0.4, "HSE06": 0.51, "DD-PBE0": 0.53, "HISS": 0.67, "HSE06, relaxed": 0.51}, "barrier_eV": {"r²SCAN": 0.62, "HSE06": 0.71, "DD-PBE0": 0.73, "HISS": 0.83, "HSE06, relaxed": 0.71}, "barrier's_range_across_methods": {"eV": 0.21, "percent_of_their_mean": 29}, "zero-point_change_eV": -0.01, "rates": {"100 °C": {"prefactor_THz": 1.1, "log10_of_the_rate_per_second": {"r²SCAN": 3.6, "HSE06": 2.4, "DD-PBE0": 2.2, "HISS": 0.8, "HSE06, relaxed": 2.4}, "range_in_decades": 2.9, "H's_rate_over_D's": 0.8}, "250 °C": {"prefactor_THz": 1.3, "log10_of_the_rate_per_second": {"r²SCAN": 6.1, "HSE06": 5.2, "DD-PBE0": 5.1, "HISS": 4.1, "HSE06, relaxed": 5.3}, "range_in_decades": 2.0, "H's_rate_over_D's": 0.9}, "400 °C": {"prefactor_THz": 1.5, "log10_of_the_rate_per_second": {"r²SCAN": 7.5, "HSE06": 6.8, "DD-PBE0": 6.7, "HISS": 5.9, "HSE06, relaxed": 6.8}, "range_in_decades": 1.6, "H's_rate_over_D's": 0.9}}}, {"hop": "the proton moves to another O", "saddles_on_the_way": 2, "H_moves_Å": [2.39], "film's_change": {"furthest_move": "Ga by 1.09 Å", "move_over_0.5_Å": "1 Ga, 1 In, 5 O and 1 Zn", "bonds_broken": "3 In–O, 3 Ga–O and 1 Zn–O", "bonds_made": "1 In–O, 3 Ga–O and 2 Zn–O"}, "saddle": {"its_unstable_mode_moves_most": "H", "hydrogen": [{"nearest_O_Å": 1.215, "next_O_Å": 1.28, "between_those_O_Å": 2.47, "nearest_O's_metals": "Ga at 1.86 Å (4 O), In at 2.18 Å (5 O)", "Bader_charge_e": 0.62}], "atoms_within_3.5_Å_of_the_moving_H_xyz": "H 0.00 0.00 0.00; O -0.41 -0.80 0.82; O 0.72 0.80 -0.69; In 1.43 -1.95 0.66; Ga -0.43 1.89 -1.77; O -2.10 1.13 -1.45; In 1.21 2.42 0.76; O 0.97 1.18 2.37; Zn 1.92 -0.06 -2.07; O 1.75 -1.86 -1.34; Ga -1.90 -1.87 1.14; O -0.64 3.00 -0.11; Ga -0.58 0.54 2.99; O -0.10 0.69 -3.28; O -2.14 1.33 2.22; O 3.00 -0.77 1.36; In -2.59 2.17 0.34; Zn -1.82 -0.27 -2.97", "imaginary_wavenumber_cm⁻¹": 1065}, "end": {"hydrogen_is": "a hydroxyl", "hydrogen": [{"nearest_O_Å": 0.984, "next_O_Å": 1.96, "between_those_O_Å": 2.9, "nearest_O's_metals": "Ga at 1.99 Å (5 O), Zn at 2.03 Å (4 O), In at 2.30 Å (6 O)", "Bader_charge_e": 0.6}]}, "end_over_the_start_eV": {"r²SCAN": 0.35, "HSE06": 0.27, "DD-PBE0": 0.25, "HISS": 0.2, "HSE06, relaxed": 0.25}, "barrier_eV": {"r²SCAN": 0.77, "HSE06": 0.71, "DD-PBE0": 0.71, "HISS": 0.71, "HSE06, relaxed": 0.7}, "barrier's_range_across_methods": {"eV": 0.07, "percent_of_their_mean": 10}, "zero-point_change_eV": -0.09, "rates": {"100 °C": {"prefactor_THz": 1400.0, "log10_of_the_rate_per_second": {"r²SCAN": 4.8, "HSE06": 5.6, "DD-PBE0": 5.5, "HISS": 5.6, "HSE06, relaxed": 5.7}, "range_in_decades": 0.9, "H's_rate_over_D's": 4.2}, "250 °C": {"prefactor_THz": 490.0, "log10_of_the_rate_per_second": {"r²SCAN": 7.3, "HSE06": 7.9, "DD-PBE0": 7.8, "HISS": 7.9, "HSE06, relaxed": 8.0}, "range_in_decades": 0.7, "H's_rate_over_D's": 2.5}, "400 °C": {"prefactor_THz": 310.0, "log10_of_the_rate_per_second": {"r²SCAN": 8.7, "HSE06": 9.2, "DD-PBE0": 9.1, "HISS": 9.2, "HSE06, relaxed": 9.3}, "range_in_decades": 0.5, "H's_rate_over_D's": 2.0}}}], "notes": ["It also shifts to and from a neighbouring place, over less than 0.2 eV and with too low a barrier back to count as a hop."]}, {"charge": "−1", "start": {"hydrogen_is": "H on metal", "hydrogen": [{"nearest_O_Å": 2.539, "its_metals": "Zn at 1.69 Å (4 O), In at 1.85 Å (5 O)", "Bader_charge_e": -0.45}]}, "search": "43 relaxations at neighbouring places, 11 NEBs and 20 saddles", "ionising": "It can give electrons to the conduction band, as it becomes a hydroxyl. In r²SCAN the lowest such way found has its top 1.26 eV over the start. That is only an upper bound, and has no rate, since the band lies well over its true edge at this k-point.", "hops": [{"hop": "H moves among the metals", "saddles_on_the_way": 1, "H_moves_Å": [2.35], "film's_change": {"furthest_move": "O by 1.49 Å", "move_over_0.5_Å": "2 O and 1 Zn", "bonds_broken": "1 Ga–O", "bonds_made": "1 In–O"}, "saddle": {"its_unstable_mode_moves_most": "O", "hydrogen": [{"nearest_O_Å": 2.564, "its_metals": "Zn at 1.60 Å (4 O)", "Bader_charge_e": -0.42}], "moving_O's_metals": "Zn at 1.97 Å (4 O), Zn at 2.01 Å (5 O), In at 2.09 Å (5 O)", "atoms_within_3.5_Å_of_the_moving_O_xyz": "O 0.00 0.00 0.00; Zn 1.58 -0.82 0.83; Zn -0.45 1.36 1.41; In -1.92 -0.60 -0.56; Ga 0.10 2.03 -1.37; O -1.46 1.02 -1.94; O 1.27 0.83 2.27; O -2.21 0.07 1.61; O 0.08 2.83 0.29; O 2.10 -2.10 -0.69; O -1.14 -2.56 -1.20; O 1.85 1.87 -1.95; Zn 0.71 -2.51 -2.00; O 0.68 -0.84 -3.15; O 3.31 0.34 0.35; In -1.23 -1.40 2.83; H 2.10 -1.93 1.87", "imaginary_wavenumber_cm⁻¹": 85}, "end": {"hydrogen_is": "H on metal", "hydrogen": [{"nearest_O_Å": 2.625, "its_metals": "Zn at 1.59 Å (4 O)", "Bader_charge_e": -0.42}]}, "end_over_the_start_eV": {"r²SCAN": 0.22, "HSE06": 0.24, "DD-PBE0": 0.23, "HISS": 0.2}, "barrier_eV": {"r²SCAN": 0.69, "HSE06": 0.72, "DD-PBE0": 0.73, "HISS": 0.73, "HSE06, relaxed": 0.72}, "barrier's_range_across_methods": {"eV": 0.05, "percent_of_their_mean": 7}, "zero-point_change_eV": -0.03, "rates": {"100 °C": {"prefactor_THz": 19.0, "log10_of_the_rate_per_second": {"r²SCAN": 4.0, "HSE06": 3.5, "DD-PBE0": 3.5, "HISS": 3.3, "HSE06, relaxed": 3.6}, "range_in_decades": 0.6, "H's_rate_over_D's": 1.2}, "250 °C": {"prefactor_THz": 16.0, "log10_of_the_rate_per_second": {"r²SCAN": 6.6, "HSE06": 6.3, "DD-PBE0": 6.2, "HISS": 6.1, "HSE06, relaxed": 6.3}, "range_in_decades": 0.5, "H's_rate_over_D's": 1.1}, "400 °C": {"prefactor_THz": 15.0, "log10_of_the_rate_per_second": {"r²SCAN": 8.0, "HSE06": 7.8, "DD-PBE0": 7.7, "HISS": 7.7, "HSE06, relaxed": 7.8}, "range_in_decades": 0.4, "H's_rate_over_D's": 1.1}}, "notes": ["At the end, relaxing in HSE06 led to another structure, with a move of 0.5 Å, so that has no value."]}, {"hop": "H moves among the metals", "saddles_on_the_way": 1, "H_moves_Å": [2.88], "film's_change": {"furthest_move": "O by 1.50 Å", "move_over_0.5_Å": "4 O", "bonds_broken": "3 In–O and 1 Ga–O", "bonds_made": "3 In–O"}, "saddle": {"its_unstable_mode_moves_most": "H", "hydrogen": [{"nearest_O_Å": 2.162, "its_metals": "In at 1.72 Å (4 O), Zn at 2.23 Å (5 O), In at 2.40 Å (5 O)", "Bader_charge_e": -0.39}], "atoms_within_3.5_Å_of_the_moving_H_xyz": "H 0.00 0.00 0.00; In -0.06 -0.87 1.49; O 0.95 1.05 -1.64; Zn 0.43 2.19 0.06; In -0.87 0.16 -2.23; O -1.55 1.87 0.33; O -1.01 -2.38 0.19; Zn 2.53 0.29 -0.86; O 2.34 1.44 0.78; O 0.15 0.81 2.84; Ga -2.90 0.48 0.45; O 0.01 -1.89 -2.46; O 1.57 -1.96 2.00; O -2.84 0.03 -1.51; Ga 0.00 -3.17 -1.09", "imaginary_wavenumber_cm⁻¹": 104}, "end": {"hydrogen_is": "H on metal", "hydrogen": [{"nearest_O_Å": 2.241, "its_metals": "Ga at 1.57 Å (5 O), In at 1.78 Å (5 O)", "Bader_charge_e": -0.44}]}, "end_over_the_start_eV": {"r²SCAN": 0.52, "HSE06": 0.53, "DD-PBE0": 0.53, "HISS": 0.5, "HSE06, relaxed": 0.54}, "barrier_eV": {"r²SCAN": 1.09, "HSE06": 1.08, "DD-PBE0": 1.08, "HISS": 1.13, "HSE06, relaxed": 1.09}, "barrier's_range_across_methods": {"eV": 0.06, "percent_of_their_mean": 5}, "zero-point_change_eV": -0.05, "rates": {"100 °C": {"prefactor_THz": 76.0, "log10_of_the_rate_per_second": {"r²SCAN": -0.8, "HSE06": -0.6, "DD-PBE0": -0.8, "HISS": -1.4, "HSE06, relaxed": -0.8}, "range_in_decades": 0.8, "H's_rate_over_D's": 1.2}, "250 °C": {"prefactor_THz": 66.0, "log10_of_the_rate_per_second": {"r²SCAN": 3.3, "HSE06": 3.5, "DD-PBE0": 3.4, "HISS": 2.9, "HSE06, relaxed": 3.4}, "range_in_decades": 0.5, "H's_rate_over_D's": 1.1}, "400 °C": {"prefactor_THz": 62.0, "log10_of_the_rate_per_second": {"r²SCAN": 5.6, "HSE06": 5.7, "DD-PBE0": 5.7, "HISS": 5.3, "HSE06, relaxed": 5.7}, "range_in_decades": 0.4, "H's_rate_over_D's": 1.1}}}]}], "note_on_the_runs": "A run of rough relaxations has up to four, with the time of all and the steps of the longest.", "run_times": ["rough r²SCAN relaxations of a search, in our DFT code, 21 runs (169 atoms): 88 to 458 s each on 8 vCPUs (AMD EPYC, Intel Xeon).", "rough r²SCAN bands, with their saddles and descents, in our DFT code, 40 runs (169 atoms): 284 to 2,344 s each on 8 vCPUs (AMD EPYC).", "r²SCAN saddle search and single point, in our DFT code, 6 runs (169 atoms): 196 to 557 s each on 8 vCPUs (AMD EPYC).", "single points in HSE06, DD-PBE0, HISS, with the search for lower states, in our DFT code, 10 runs (169 atoms): 36 to 53 s each on one H200.", "HSE06 saddle search and single point, in our DFT code, 5 runs (169 atoms): 26 to 31 s each on one H200.", "r²SCAN relaxation and single point, in our DFT code, 5 runs (169 atoms): 168 to 280 s each on 8 vCPUs (AMD EPYC).", "HSE06 relaxation and single point, in our DFT code, 5 runs (169 atoms): 20 to 30 s each on one H200.", "the whole cell's rough r²SCAN force constants, by finite differences, in our DFT code, 7 runs (169 atoms): 162 to 237 s each on one H200."]}